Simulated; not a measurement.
{"formula": "PuNF", "space_group": "R-3m", "property": "band gap", "method": {"name": "HSE06, without phonons or spin–orbit coupling", "program": "dft", "known_error": "We have no test on such magnets, and in our tests on four magnetic dioxides of actinides HSE06 missed the measured gap by 0.3 eV on average."}, "notes": ["The least direct gap is taken within one spin.", "HSE06's band edges were sought on its k-mesh, at points where the ground state's bands lie at or near their edges, and where its own levels pointed to a narrower gap. So a place that symmetry doesn't fix is usually taken from those bands, and is only rough.", "HSE06 with spin–orbit coupling isn't set up here for magnets.", "Spin–orbit coupling, which is left out, splits a partly filled f shell, and may change this gap markedly.", "Coordinates of k are in the reciprocal axes of the conventional cell.", "The remaining notes are on the crystal's structure and ground state.", "A partly filled 5f shell has several states in r²SCAN, and a calculation can end in one that is up to 0.1 eV per atom above the lowest, with another gap and another ranking of the magnetic orders.", "r²SCAN puts the filled 5f levels of plutonium too high and the empty ones too low, so the real gap may be much wider than r²SCAN's, as it was by 1.5 to 2 eV in our tests of three dioxides.", "r²SCAN can choose the wrong magnetic order, or give one to a crystal that really has none."], "caution": "The crystal's structure or ground state is in some doubt; see the notes after the results.", "values": {"band_gap_eV": 1.56, "gap_type": "indirect", "valence_top_at": "near k = (0.33, 0.33, 0)", "conduction_bottom_at": "zone-boundary point k = (0, 0.5, 1)", "least_direct_gap_eV": 1.67, "least_direct_gap_at": "near k = (0.3, 0.31, 1.42)", "band_gap_with_spin_orbit_eV": null}, "structure": {"cell": {"a": 3.874, "c": 19.541}, "sites": [["Pu", "6c", 0, 0, 0.2382], ["N", "6c", 0, 0, 0.1244], ["F", "6c", 0, 0, 0.3702]], "relaxed_in": "r²SCAN", "starting_structure": "a calculated one from the Open Quantum Materials Database"}, "ground_state": {"method": "r²SCAN", "program": "dft", "energy_above_hull_meV_per_atom": null, "band_gap_eV": 0.54, "magnetic_order": "ferromagnetic", "kind_of_order_is_decided_in_this_method": false}, "notes_on_the_results": {"notes": ["Both edges belong to the majority spin.", "The ground state has less symmetry than the structure that is given, so an edge may lie at only some of the k-points that this structure makes equivalent.", "The remaining notes are on the crystal's structure and ground state.", "The ground state's moments on plutonium are the spins alone, without the orbital moments that spin–orbit coupling brings. The real moments on plutonium, and their order, may be quite different, or they may vanish.", "The magnetic order is undecided, since the lowest states are too close to rank with confidence.", "An order of the f orbitals strains the crystal by up to 0.5% and shifts atoms by up to 0.05 Å, which is averaged out in the structure that is given.", "The f electrons can settle in several states here, and a plain start needn't reach the lowest. So after a first relaxation and search of the magnetic orders, the DFT code searched for it, on coarse settings and with no symmetry imposed. The r²SCAN structure and order were then found again, starting from that search's orbitals, which may have less symmetry than the structure that is given. A lower state may still exist, as in a larger cell. The crystal isn't compared with competing phases, since their orbitals weren't searched in that way. Even so, it lies at least about 16 meV per atom above another structure of this formula, one built by analogy with a form of PuOF. The ground state wasn't run with spin–orbit coupling, since such a run can't be started from chosen orbitals here."]}, "run_times": {"this_property": ["HSE06 single point with band energies, 4 runs (6 atoms, 81 k-points, bands at 11 k-points, spin-polarised): 6.1 to 11 min each on 16 vCPUs (Intel Xeon), summing to 35 min.", "PBEsol+U single point (6 atoms, 36 k-points, spin-polarised): 23 s on 4 vCPUs (Intel Xeon).", "PBEsol+U single point (6 atoms, 36 k-points, spin-polarised): 9 s on 16 vCPUs (Intel Xeon).", "PBEsol+U search for the lowest filling of the orbitals (6 atoms, 36 k-points, spin-polarised, light settings): 1.7 min on 4 vCPUs (Intel Xeon).", "Together these used 9.5 vCPU-hours."]}}